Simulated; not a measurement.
{"formula": "As2S3", "space_group": "P-1", "property": "surface energy and band edges", "of": {"face": "(0 1 0)", "termination": "S, with S at 0.37 Å and As at 0.53 Å beneath it as cut"}, "method": {"name": "r²SCAN+rVV10 on a slab", "program": "dft"}, "notes": ["The cut breaks 3.5 As–S (2.27 Å) bonds per nm², for the two new faces together.", "The slab is bare and stoichiometric. A learned potential (PET-OMat) chose its cut and starting positions, from which r²SCAN+rVV10 relaxed it, with its middle held.", "The remaining notes are on the crystal's structure and ground state.", "A real form can lie above another if it is made at high pressure or temperature. DFT can also misrank two forms, as r²SCAN puts rutile above anatase, and hcp Co above bcc.", "The gap in r²SCAN+rVV10 is typically 20 to 30% too narrow, by our tests."], "caution": "Some of these results are doubtful; see the notes after them.", "structure": {"cell": {"a": 5.759, "b": 8.807, "c": 10.266, "alpha": 77.9, "beta": 76.19, "gamma": 89.85}, "sites": [["As", "2i", 0.0648, 0.1369, 0.3318], ["As", "2i", 0.1881, 0.8271, 0.1626], ["As", "2i", 0.3766, 0.6764, 0.8339], ["As", "2i", 0.3911, 0.3616, 0.6723], ["S", "2i", 0.0543, 0.2759, 0.6262], ["S", "2i", 0.0985, 0.0804, 0.1213], ["S", "2i", 0.2475, 0.4236, 0.881], ["S", "2i", 0.2427, 0.3802, 0.2523], ["S", "2i", 0.311, 0.7761, 0.6228], ["S", "2i", 0.4986, 0.1182, 0.7556]], "relaxed_in": "r²SCAN+rVV10", "starting_structure": "a measured one from the Crystallography Open Database", "slab": {"atoms": 40, "thickness_A": 17.2, "surface_cell": {"a": 5.76, "b": 10.27, "gamma": 103.8}}}, "values": {"surface_energy_J_per_m2": null, "ionisation_energy_eV": null, "electron_affinity_eV": null}, "ground_state": {"method": "r²SCAN+rVV10", "program": "dft", "energy_above_hull_meV_per_atom": 6, "magnetic_order": "none"}, "notes_on_the_results": {"notes": ["More than 3.5 Å below the face, neighbouring atoms move 0.5 Å against each other as the slab relaxes, so it may no longer be a piece of this crystal. So its figures are unreliable, and none is given as a value.", "The remaining notes are on the crystal's structure and ground state.", "The crystal lies 6 meV per atom above another structure of this formula, a measured one (COD 9008211) in space group P2_1/c."], "on_the_method": {"known_error": "None applies, since it gives no value."}}, "run_times": {"this_property": ["The learned potential PET-OMat, first guess at the structure, which DFT may not use (20 atoms): 7 s on 4 vCPUs (AMD EPYC).", "The learned potential PET-OMat, screening and relaxations of candidate slabs, 3 runs (at most 128 atoms): from 93 s (1 face) to 12 min (14 faces) on 16 vCPUs (AMD EPYC), summing to 16 min.", "r²SCAN+rVV10 relaxation in a fixed cell, 9 runs (6 k-points, cell with vacuum): from 15 s (60 atoms, 2 steps) to 52 s (60 atoms, 7 steps) on 16 vCPUs (AMD EPYC), summing to 4.4 min.", "r²SCAN+rVV10 single point, 16 runs: from 5 s (20 atoms, 24 k-points) to 29 s (60 atoms, 8 k-points, cell with vacuum) on 16 vCPUs (AMD EPYC), summing to 4.0 min.", "r²SCAN+rVV10 single point with band energies, 5 runs: from 8 s (20 atoms, 24 k-points, bands at 1 k-point) to 63 s (60 atoms, 12 k-points, bands at 29 k-points, cell with vacuum) on 16 vCPUs (AMD EPYC), summing to 4.0 min.", "r²SCAN+rVV10 single point with band energies (20 atoms, 16 k-points, bands at 1 k-point): 13 s on 4 vCPUs (AMD EPYC).", "HSE06 single point with band energies (20 atoms, 24 k-points, bands at 4 k-points): 30 s on 32 vCPUs (AMD EPYC).", "HSE06 single point, 4 runs (40 atoms, cell with vacuum): from 6.8 min (3 k-points) to 17 min (6 k-points) on 16 vCPUs (AMD EPYC), summing to 56 min.", "Together these used 23 vCPU-hours.", "These runs were for 5 cuts of its faces together."]}}